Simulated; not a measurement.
{"formula": "La2Cu3Ga4Ge", "space_group": "P-4m2", "property": "Bader charges", "method": {"name": "r²SCAN, with Bader's analysis of the density", "program": "our DFT code", "known_error": "In our tests on over 100 crystals, our DFT code's and VASP's mean charges of an element differed by 0.01 e in the median, and by about 0.3 e at most, in perchlorates, where our DFT code's match a calculation with all the electrons."}, "notes": ["Sites are numbered by element in the order of the structure's list, and are given only where an element's atoms differ by 0.05 e or more.", "A Bader charge is not an oxidation state: in a salt it's usually smaller, and in an alloy it also counts how the atoms share the space.", "Our own script averages the atoms' charges, and gives any maximum of the density on a bond between two like atoms of a non-metal or metalloid to those atoms.", "Electrons between the atoms, as in an electride, count as an atom's unless the density has a maximum there."], "structure": {"cell": {"a": 4.261, "c": 10.282}, "sites": [["La", "2g", 0, 0.5, 0.2533], ["Cu", "1a", 0, 0, 0], ["Cu", "2g", 0, 0.5, 0.6251], ["Ga", "1c", 0.5, 0.5, 0.5], ["Ga", "1d", 0, 0, 0.5], ["Ga", "2g", 0, 0.5, 0.86], ["Ge", "1b", 0.5, 0.5, 0]], "relaxed_in": "r²SCAN", "starting_structure": "a calculated one from the Alexandria database"}, "values": {"mean_charges_e": {"La": 1.5, "Cu": -0.53, "Ga": -0.2, "Ge": -0.6}, "charges_of_unlike_sites_e": {"Cu1": -0.36, "Cu2": -0.61, "Ga1": -0.19, "Ga2": -0.17, "Ga3": -0.23}, "mean_basin_volumes_Å3": {"La": 22.0, "Cu": 16.7, "Ga": 17.9, "Ge": 21.0}}, "ground_state": {"method": "r²SCAN", "program": "our DFT code", "energy_above_hull_meV_per_atom": 64, "magnetic_order": "none"}, "run_times": {"this_property": ["Our DFT code, r²SCAN single point with Bader charges (10 atoms, 486 k-points): 54 s on 4 vCPUs (AMD EPYC)."]}}